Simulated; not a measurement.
{"formula": "FeSe2", "space_group": "Pnnm", "property": "sound speeds, the Debye temperature, and rough estimates of the thermal conductivity", "method": {"name": "Christoffel's equation for sound, starting from the crystal as relaxed in BLYP", "program": "dft", "run_in": "BLYP", "by_quantity": ["Debye temperature, longitudinal speed of sound, transverse speed of sound: BLYP, from the elastic constants"], "in_general": "The elastic constants, from strained cells in the ground state's own method, give the speeds and the Debye temperature. Cahill's model gives the conductivity of a glass, and Slack's formula a rough one for the crystal, with no scattering calculated and the anharmonicity guessed from Poisson's ratio. In our test on 51 measured crystals, with r²SCAN's elastic constants, Slack's was typically off by a factor of 2.6, either way. The ground state's own program gives the stresses. Our own scripts fit the elastic constants to them, and apply the published formulas."}, "structure": {"cell": {"a": 4.934, "b": 5.917, "c": 3.678}, "sites": [["Fe", "2a", 0, 0, 0], ["Se", "4g", 0.2181, 0.368, 0]], "relaxed_in": "BLYP", "starting_structure": "a measured one from the Crystallography Open Database"}, "values": {"longitudinal_sound_speed_of_a_polycrystal_in_km/s": 5.51, "shear_sound_speed_of_a_polycrystal_in_km/s": 3.44, "Debye_mean_of_the_sound_speeds_in_km/s": 3.77, "highest_sound_speed_in_any_direction_in_km/s": 5.92, "lowest_sound_speed_in_any_direction_in_km/s": 3.08, "acoustic_impedance_of_a_polycrystal_in_MRayl": 36.4, "Debye_temperature_from_the_elastic_constants_in_K": 430, "least_lattice_thermal_conductivity_at_300_K_by_Cahill's_model_in_W/(m_K)": 0.9, "lattice_thermal_conductivity_at_300_K_by_Slack's_formula_in_W/(m_K)": 33.3}, "notes_on_the_results": {"notes": ["Sound, from the elastic constants by the DFT code's BLYP: in a polycrystal 5.51 km/s lengthwise and 3.44 in shear, from a bulk modulus of 96.6 GPa, a shear modulus of 78.0 GPa and a density of 6.61 g/cm³. Its acoustic impedance is 36.4 MRayl.", "The three waves' speeds in km/s are 5.31, 3.63 and 3.57 along a; 5.92, 3.63 and 3.08 along b; 5.43, 3.57 and 3.08 along c. Over all directions they range from 3.08 to 5.92.", "Debye temperature: 430 K, from a mean speed of 3.77 km/s, which is over the single crystal's directions and weights the slowest waves most.", "Cahill's model gives 0.90 W/(m K) at 300 K for the conductivity that its lattice would have as a glass, which is roughly the least that it could have.", "Slack's formula gives 33 W/(m K) at 300 K, for 6 atoms in the primitive cell and a Grüneisen parameter of 1.22, which is only guessed from Poisson's ratio, 0.18. No scattering of phonons was calculated."]}, "run_times": {"this_calculation": ["BLYP relaxation in a fixed cell for the elastic constants, 6 runs (6 atoms, 3,024 k-points): from 29 s to 89 s (both of those: 3 steps) on 16 vCPUs, summing to 4.9 min."]}}